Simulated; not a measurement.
{"material": "amorphous SiO₂/largely crystalline HfO₂ with an oxide layer of 50% Ra and 50% Zr", "family": "dipole layers between amorphous silica and largely crystalline hafnia", "design": {"dopant": "Zr", "codopant": "Ra", "share": 50}, "added_cations_1e14_per_cm2": {"Ra": 3.63, "Zr": 3.63}, "method": "Learned potentials made this structure. NEP89 quenched the two films, and PET-MAD relaxed them, and then, with every mass set to 25 u, melted the middle of the stack at 5000 K, held it at 3200 K for 4.5 ps, cooled it to 1400 K in 9 ps and then to 100 K, and relaxed it. r²SCAN at 500 eV (PAW, Γ point, dipole correction) then relaxed it for up to 12 steps, towards 0.12 eV/Å. Atoms tagged 0 stayed where the potentials put them, and those tagged 2 moved as one body. The undoped stacks' and crystalline oxides' values were calculated beforehand in the DFT code, with the same PAW files. A threshold shift is the vacuum step of a blank, which is the same stack with a layer of HfO₂, less this stack's.", "check_against_measurements": "This method missed its check: for six elements, differences between mean shifts were 0.32 V off, where 0.25 was allowed and predicting no change gives 0.44. That supports a large change's direction, and not its size. The other quantities are unchecked. No measured shift was compared for Ra. No measured shift was compared for Zr.", "limits": "There is no silicon channel, gate metal or fixed charge, and the layer was put at the interface by hand. The potentials have no explicit long-range electrostatics. PET-MAD's energies favour large dipoles more than r²SCAN's do, so it probably exaggerates differences between layers. The slab's free faces can set its gap. The melt's height is fixed by an assumed volume for each oxide, which the added thickness mostly repeats.", "note": "This is one small glass. Its step scatters from glass to glass by 0.6 to 1.2 V, depending on the layer, so only the mean of many is a prediction. A state's shares are as the DFT code divides it among the atoms, and another division would give other shares.", "zero_of_the_shifts": "The blank only adds HfO₂ to HfO₂, which should shift nothing, yet its vacuum step lies 0.26 ± 0.05 V from that of the stack with no layer, for an unknown cause. So the zero of these shifts is unsure by about that much, and those from the blank were mostly more negative than the measured ones.", "threshold_shift_of_all_cells_V": {"mean": -0.737, "standard_error": 0.071, "cells": 128, "mean_from_the_stack_with_no_layer": -0.472}, "r2SCAN": {"vacuum_step_hafnia_less_silica_eV": -1.775, "slab_gap_eV": 3.982, "highest_filled_state_shares": {"O": 0.95, "Si": 0.03, "Hf": 0.01, "Ra": 0.01, "Zr": 0.0}, "lowest_empty_state_shares": {"O": 0.39, "Si": 0.0, "Hf": 0.5, "Ra": 0.01, "Zr": 0.1}, "threshold_shift_V": 0.604, "largest_force_left_eV_per_angstrom": 0.067, "dopants": {"Ra": {"effective_coordination_number": 5.64, "oxygen_bond_angstrom": 2.758, "share_of_its_oxygens_on_Si": 0.38, "share_of_its_oxygens_on_Hf": 0.58}, "Zr": {"effective_coordination_number": 5.11, "oxygen_bond_angstrom": 2.097, "share_of_its_oxygens_on_Si": 0.22, "share_of_its_oxygens_on_Hf": 0.78}}, "Si_O_Si_bridges": 44, "oxygens_on_one_Si": 8, "O_O_bonds": 0}, "structure_from_the_learned_potentials": {"cell_angstrom": [10.5, 10.5, 29.0], "elements": "O O O O O Si Si O O O O O O O Si O O Si O O O Si Si Si Si O O Si O O O Si O Si O O O O O O O Si O O O Si O Si O O Si Si O O Si O Si O O Si Si O O O Si O Si O O Si O Si Hf Hf Hf Hf Hf O O O O Hf O O Hf O Hf Hf Hf O O O O Hf O Hf O O O O O O O O O O O O O O O Hf Hf O Hf O Hf O O O Hf O Hf O O O O Hf O Hf O Hf Hf Hf O O O O O O O O O Hf O Ra Ra O O Zr O O Zr O Ra Zr Ra O O O O O Zr O", "tags": "11101111001111100001111010001011000001101101100001000001001011000110000121212121212221212211122211122221221121121221221211112211111121221221221111111111111111111111", "positions_angstrom": [[3.653, 8.54, 12.117], [2.293, 7.516, 10.159], [2.392, 4.592, 9.773], [6.349, 4.383, 5.533], [6.908, 8.804, 9.23], [2.271, 7.567, 11.811], [3.727, 4.072, 10.558], [2.039, 6.261, 12.612], [3.03, 7.819, 5.885], [0.044, 4.913, 8.263], [10.129, 0.391, 9.692], [8.233, 1.8, 11.384], [7.931, 9.386, 11.736], [7.446, 4.545, 11.032], [2.614, 9.863, 11.859], [4.617, 9.996, 6.054], [5.6, 1.878, 5.539], [1.66, 4.864, 8.32], [2.139, 3.711, 7.287], [4.972, 5.172, 10.546], [7.295, 6.997, 11.071], [7.108, 2.931, 11.116], [2.474, 8.836, 9.216], [7.954, 4.515, 5.797], [6.506, 5.727, 10.332], [3.749, 8.804, 8.234], [10.024, 2.492, 7.219], [2.183, 3.877, 5.666], [6.618, 2.655, 9.619], [4.959, 3.397, 7.612], [3.018, 0.504, 12.881], [10.373, 2.494, 13.23], [3.728, 3.622, 5.237], [8.817, 10.15, 5.933], [9.662, 0.844, 5.202], [1.021, 2.878, 5.071], [1.15, 9.013, 8.232], [6.023, 2.752, 12.328], [6.493, 6.225, 8.806], [2.187, 6.271, 7.724], [3.591, 3.769, 12.171], [4.814, 3.439, 13.224], [5.723, 0.973, 8.012], [9.419, 8.417, 9.665], [2.663, 10.127, 10.238], [6.803, 7.678, 8.084], [1.872, 5.429, 5.258], [10.202, 9.527, 8.716], [5.679, 7.827, 6.915], [1.277, 2.462, 14.069], [5.149, 3.364, 5.985], [10.038, 2.383, 5.591], [9.385, 9.998, 7.434], [8.171, 4.303, 7.413], [5.798, 0.552, 6.43], [4.113, 2.627, 9.863], [9.48, 3.697, 8.161], [8.848, 3.365, 5.051], [0.243, 1.96, 11.716], [4.233, 8.568, 6.72], [7.97, 8.472, 10.474], [9.434, 3.007, 9.606], [7.244, 10.468, 6.05], [8.555, 5.945, 5.281], [9.135, 7.288, 6.0], [5.381, 4.792, 13.987], [5.297, 2.346, 8.775], [8.223, 7.359, 7.359], [0.26, 7.228, 6.178], [1.817, 6.752, 6.213], [8.934, 8.699, 5.198], [9.666, 1.686, 10.542], [1.026, 1.381, 23.513], [5.066, 4.62, 19.843], [3.621, 3.132, 22.428], [8.054, 6.732, 18.218], [8.869, 6.632, 22.405], [3.821, 2.914, 20.331], [2.504, 4.88, 22.132], [6.837, 8.348, 18.494], [7.75, 4.882, 22.12], [2.611, 2.552, 18.47], [4.992, 3.136, 23.901], [7.434, 10.126, 23.938], [6.286, 1.38, 23.524], [4.935, 7.722, 15.105], [3.622, 6.633, 22.425], [8.401, 1.395, 15.649], [8.867, 10.131, 22.404], [2.178, 3.129, 23.949], [8.353, 3.305, 16.094], [4.162, 6.666, 20.128], [6.53, 10.261, 19.905], [6.286, 4.881, 23.521], [10.236, 3.131, 23.88], [1.03, 4.879, 23.515], [1.662, 9.771, 15.424], [4.281, 2.439, 14.391], [0.923, 3.424, 19.245], [5.031, 1.388, 21.942], [5.032, 8.382, 21.941], [7.435, 6.632, 23.936], [2.177, 6.632, 23.942], [4.175, 0.006, 15.72], [7.75, 8.381, 22.117], [10.278, 1.385, 21.923], [4.312, 1.409, 18.189], [9.249, 10.344, 20.023], [10.279, 8.385, 21.925], [4.037, 8.322, 18.112], [6.805, 1.086, 17.468], [6.288, 8.379, 23.52], [0.033, 8.634, 16.186], [7.434, 3.133, 23.938], [1.03, 8.382, 23.512], [1.282, 6.247, 19.421], [3.619, 10.135, 22.424], [4.99, 10.135, 23.896], [8.906, 6.543, 20.205], [2.176, 10.132, 23.945], [5.203, 1.776, 16.308], [9.151, 4.958, 18.086], [5.309, 1.327, 19.886], [6.525, 5.456, 18.795], [10.237, 6.633, 23.879], [4.99, 6.633, 23.901], [9.044, 3.29, 20.303], [5.213, 8.605, 19.787], [3.939, 10.08, 20.31], [2.922, 6.478, 18.36], [6.354, 3.013, 19.609], [10.246, 5.013, 19.818], [8.868, 3.132, 22.405], [10.227, 1.718, 19.717], [2.503, 1.384, 22.13], [10.279, 4.88, 21.927], [5.763, 3.714, 16.754], [2.506, 8.385, 22.131], [5.029, 4.886, 21.942], [9.007, 10.087, 16.387], [10.234, 10.137, 23.878], [7.75, 1.381, 22.126], [1.701, 7.796, 17.114], [8.062, 10.097, 18.373], [2.668, 2.341, 16.482], [1.076, 8.946, 19.697], [1.498, 5.112, 14.73], [3.531, 4.568, 18.524], [9.451, 8.252, 17.958], [3.525, 8.621, 16.124], [7.233, 6.303, 16.32], [10.134, 7.191, 15.041], [5.423, 5.676, 15.829], [3.544, 6.1, 16.459], [8.3, 5.921, 13.664], [7.692, 3.471, 17.947], [5.922, 9.936, 13.112], [9.052, 1.706, 18.116], [9.446, 1.401, 14.001], [9.856, 4.011, 13.318], [1.458, 0.964, 19.003], [1.305, 8.907, 12.158], [2.493, 1.087, 14.815], [6.614, 1.194, 14.917]]}, "structure_after_r2SCAN": {"cell_angstrom": [10.5, 10.5, 29.0], "elements": "O O O O O Si Si O O O O O O O Si O O Si O O O Si Si Si Si O O Si O O O Si O Si O O O O O O O Si O O O Si O Si O O Si Si O O Si O Si O O Si Si O O O Si O Si O O Si O Si Hf Hf Hf Hf Hf O O O O Hf O O Hf O Hf Hf Hf O O O O Hf O Hf O O O O O O O O O O O O O O O Hf Hf O Hf O Hf O O O Hf O Hf O O O O Hf O Hf O Hf Hf Hf O O O O O O O O O Hf O Ra Ra O O Zr O O Zr O Ra Zr Ra O O O O O Zr O", "tags": "11101111001111100001111010001011000001101101100001000001001011000110000121212121212221212211122211122221221121121221221211112211111121221221221111111111111111111111", "positions_angstrom": [[3.681, 8.688, 12.088], [2.298, 7.584, 10.19], [2.407, 4.591, 9.761], [6.349, 4.383, 5.533], [6.919, 8.825, 9.209], [2.307, 7.707, 11.844], [3.756, 4.093, 10.532], [2.08, 6.443, 12.705], [3.03, 7.819, 5.885], [0.044, 4.913, 8.263], [10.142, 0.382, 9.677], [8.301, 1.804, 11.36], [8.026, 9.317, 11.748], [7.518, 4.568, 10.94], [2.65, 10.008, 11.795], [4.617, 9.996, 6.054], [5.6, 1.878, 5.539], [1.66, 4.864, 8.32], [2.139, 3.711, 7.287], [5.01, 5.174, 10.484], [7.292, 7.008, 10.992], [7.205, 2.956, 11.038], [2.474, 8.875, 9.212], [7.954, 4.515, 5.797], [6.536, 5.724, 10.277], [3.749, 8.804, 8.234], [10.024, 2.492, 7.219], [2.183, 3.877, 5.666], [6.686, 2.648, 9.553], [4.959, 3.397, 7.612], [3.144, 0.688, 12.727], [10.572, 2.621, 13.088], [3.728, 3.622, 5.237], [8.817, 10.15, 5.933], [9.662, 0.844, 5.202], [1.021, 2.878, 5.071], [1.15, 9.013, 8.232], [6.078, 2.777, 12.198], [6.491, 6.215, 8.753], [2.187, 6.271, 7.724], [3.658, 3.857, 12.149], [4.961, 3.568, 13.107], [5.723, 0.973, 8.012], [9.431, 8.396, 9.639], [2.669, 10.209, 10.164], [6.803, 7.678, 8.084], [1.872, 5.429, 5.258], [10.202, 9.527, 8.716], [5.679, 7.827, 6.915], [1.465, 2.595, 13.944], [5.149, 3.364, 5.985], [10.038, 2.383, 5.591], [9.385, 9.998, 7.434], [8.171, 4.303, 7.413], [5.798, 0.552, 6.43], [4.159, 2.633, 9.872], [9.48, 3.697, 8.161], [8.848, 3.365, 5.051], [0.387, 2.008, 11.59], [4.233, 8.568, 6.72], [7.983, 8.47, 10.443], [9.451, 3.011, 9.595], [7.244, 10.468, 6.05], [8.555, 5.945, 5.281], [9.135, 7.288, 6.0], [5.61, 4.919, 13.769], [5.325, 2.354, 8.771], [8.223, 7.359, 7.359], [0.26, 7.228, 6.178], [1.817, 6.752, 6.213], [8.934, 8.699, 5.198], [9.729, 1.691, 10.518], [1.413, 1.572, 23.287], [5.42, 4.798, 19.612], [4.008, 3.322, 22.202], [8.394, 6.915, 17.949], [9.256, 6.822, 22.179], [4.183, 3.092, 20.122], [2.891, 5.07, 21.907], [7.164, 8.501, 18.3], [8.136, 5.073, 21.894], [2.922, 2.734, 18.297], [5.379, 3.326, 23.676], [7.821, 10.316, 23.712], [6.673, 1.57, 23.298], [5.274, 7.92, 14.908], [4.009, 6.824, 22.2], [8.664, 1.537, 15.52], [9.254, 10.322, 22.178], [2.565, 3.319, 23.724], [8.64, 3.458, 15.922], [4.526, 6.847, 19.922], [6.876, 10.416, 19.72], [6.673, 5.072, 23.296], [10.623, 3.321, 23.654], [1.417, 5.069, 23.289], [1.937, 9.946, 15.232], [4.497, 2.577, 14.3], [1.251, 3.614, 19.058], [5.418, 1.578, 21.717], [5.418, 8.572, 21.716], [7.822, 6.822, 23.71], [2.564, 6.822, 23.716], [4.426, 0.18, 15.567], [8.137, 8.571, 21.892], [10.665, 1.575, 21.698], [4.601, 1.579, 17.992], [9.599, 10.536, 19.846], [10.666, 8.576, 21.699], [4.366, 8.497, 17.904], [7.09, 1.249, 17.348], [6.675, 8.569, 23.294], [0.344, 8.824, 16.029], [7.821, 3.323, 23.712], [1.417, 8.573, 23.287], [1.629, 6.415, 19.192], [4.006, 10.325, 22.199], [5.377, 10.325, 23.671], [9.251, 6.717, 20.002], [2.562, 10.322, 23.72], [5.507, 1.934, 16.136], [9.504, 5.154, 17.858], [5.674, 1.493, 19.637], [6.901, 5.62, 18.589], [10.624, 6.823, 23.654], [5.377, 6.823, 23.676], [9.383, 3.486, 20.087], [5.544, 8.78, 19.557], [4.293, 10.272, 20.095], [3.27, 6.657, 18.145], [6.694, 3.194, 19.408], [10.582, 5.219, 19.591], [9.254, 3.322, 22.179], [10.546, 1.908, 19.477], [2.89, 1.574, 21.904], [10.666, 5.07, 21.701], [6.06, 3.894, 16.562], [2.892, 8.575, 21.906], [5.416, 5.076, 21.716], [9.302, 10.245, 16.233], [10.621, 10.328, 23.653], [8.137, 1.571, 21.901], [2.022, 7.959, 16.92], [8.413, 10.236, 18.212], [2.853, 2.568, 16.334], [1.46, 9.134, 19.501], [1.591, 5.147, 14.824], [3.88, 4.749, 18.319], [9.772, 8.458, 17.822], [3.812, 8.763, 15.9], [7.533, 6.471, 16.105], [10.361, 7.369, 14.987], [5.731, 5.849, 15.576], [3.866, 6.289, 16.238], [8.686, 6.248, 13.312], [8.001, 3.69, 17.741], [5.976, 10.17, 12.971], [9.382, 1.861, 17.888], [9.672, 1.522, 13.872], [10.048, 4.121, 13.115], [1.769, 1.148, 18.784], [1.338, 9.071, 12.136], [2.723, 1.277, 14.687], [6.881, 1.351, 14.78]]}, "run_times": ["melt and quench of 2 cells with the learned potential PET-MAD, 64 runs (164 atoms): 1,951 to 5,797 s each on 4 vCPUs (AMD EPYC, Intel Xeon).", "r²SCAN relaxation, 128 runs (164 atoms): 260 to 1,866 s each on 16 vCPUs (AMD EPYC, Intel Xeon).", "HSE06 single point, 4 runs (164 atoms): 632 to 1,075 s each on 16 vCPUs (AMD EPYC, Intel Xeon)."]}